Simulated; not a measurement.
{"formula": "CsHgTe", "space_group": "Immm", "property": "band gap", "method": {"name": "HSE06, without phonons or spin–orbit coupling, but for the values that name the coupling", "program": "dft", "known_error": "In our tests on 150 semiconductors to which it gave 1 to 4 eV, HSE06 missed the measured gap by 0.3 eV on average, and was up to about 1 eV too narrow in ionic ones."}, "notes": ["HSE06's band edges were sought on its k-mesh, at points where the ground state's bands lie at or near their edges, and where its own levels pointed to a narrower gap. So a place that symmetry doesn't fix is usually taken from those bands, and is only rough.", "The change that spin–orbit coupling makes to the gap is from HSE06 made self-consistent with it.", "In our tests on 16 gaps under 4 eV, HSE06 with the coupling was 0.2 eV narrower than measured on average, and it can be 1 eV narrower in an ionic crystal.", "Coordinates of k are in the reciprocal axes of the conventional cell."], "values": {"band_gap_eV": 1.04, "gap_type": "direct", "valence_top_at": "near k = (0, 0.01, 0.54)", "conduction_bottom_at": "near k = (0, 0.01, 0.54)", "least_direct_gap_eV": 1.04, "band_gap_with_spin_orbit_eV": 0.99, "least_direct_gap_with_spin_orbit_eV": 0.99}, "structure": {"cell": {"a": 4.674, "b": 9.741, "c": 10.523}, "sites": [["Cs", "4g", 0, 0.2195, 0], ["Hg", "4i", 0, 0, 0.3702], ["Te", "4j", 0.5, 0, 0.2147]], "relaxed_in": "r²SCAN+rVV10", "starting_structure": "a calculated one from the Open Quantum Materials Database"}, "ground_state": {"method": "r²SCAN+rVV10", "program": "dft", "energy_above_hull_meV_per_atom": 20, "band_gap_eV": 0.73, "band_gap_with_spin_orbit_eV": 0.7, "magnetic_order": "none"}, "run_times": {"this_property": ["HSE06 single point with band energies, 2 runs (6 atoms): 13 s (24 k-points, bands at 2 k-points) and 17 s (81 k-points, bands at 5 k-points) on 16 vCPUs.", "HSE06+SOC single point with band energies (6 atoms, 24 k-points, bands at 2 k-points): 2.3 min on 16 vCPUs (Intel Xeon).", "Together these used 45 vCPU-minutes."]}}